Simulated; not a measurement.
{"material": "Pm-3m BaZrO₃(110) on Fm-3m Cu(110)", "what": "A dielectric film's permittivity, and the inverse capacitance of its ideal interface, calculated in r²SCAN+rVV10", "check_against_measurements": "The interface capacitance from this method failed its check against measurements, so it is only an ideal, abrupt interface's and shouldn't be taken for a real device's. On six measured capacitors it did worse than guessing, being about 60 m²/F too low for two of amorphous Al₂O₃, for which sapphire stood in, and from 7 too low to 9 too high for the others. The permittivities were far better than guessing, but also missed the bars that were set beforehand: the static one through a few crystals with soft modes, and the electronic one narrowly.", "cell": {"method": "Both lattices are from r²SCAN+rVV10 in VASP, and the electrode is strained to fit the film. This is the pair's smallest fit, whose faces needn't be those that would grow. The learned potential PET-MAD, with D3's dispersion, relaxed 32 placings and chose the endings and how the two lie. r²SCAN+rVV10 in our DFT code then relaxed the stack to 0.01 eV/Å, within any symmetry that it nearly had, and with the electrode's last 3 Å held where that potential left it. The DFT runs have no spin. It wasn't searched for unstable modes, and nothing tests whether the two would react.", "film": {"bulk_lattice_lengths_A": [4.195, 4.195, 4.195], "atoms": 40, "thickness_between_outer_atoms_A": 22.8, "plane_at_the_interface_before_relaxing": "1 O"}, "electrode": {"bulk_lattice_lengths_A": [3.569, 3.569, 3.569], "atoms": 24, "thickness_between_outer_atoms_A": 9.2, "plane_at_the_interface_before_relaxing": "3 Cu", "strain_in_the_plane": "−4.0% and −4.0%"}, "shortest_distance_across": "1.99 Å, from the electrode's Cu to the film's O"}, "definitions": "The permittivity is along the film's normal. For a film of thickness t, 1/C per area is t/(ε ε₀) plus this one interface's inverse capacitance, and a capacitor's other interface adds its own. t counts from where the film would begin if all its atoms had the density of its middle, and each Å by which that plane is moved into the film adds 11.29/ε m²/F. A negative value only means that the film acts thinner than t. The added oxide thickness is the same quantity in Å of SiO₂. The electrode's imperfect screening is included. A small part of that, the Fermi level's rise within its bands, was worked out from its levels outside the program. Here t counts from 1.10 Å above the electrode's highest atom. Our DFT code's own output counts t from the input's dielectric_boundary, midway between the two sides, and lacks that small part, so it prints another value.", "with_relaxed_ions": {"method": "r²SCAN+rVV10, on 6×5 k-points with 0.15 eV of Gaussian smearing. A charged sheet over the film draws in 3×10¹² electrons per cm², and the values come from a straight line through the potential's change in the film. The ions relax in its field, at 0 K, with the film free along its normal and in shear but clamped in its plane. Constant forces cancel those that the first relaxation left.", "program": "Our DFT code (PAW, 500 eV)", "known_error": "The permittivity was a median of 4% from measurements at room temperature, on 39 crystals, but four of the five measured above 30 came out 18 to 110% too high. The inverse capacitance failed its check, and in trials on about 40 stacks a thicker film, a tighter relaxation or an electrode's finer k-mesh moved it by up to 0.8 m²/F, but for one that then fell into another structure. Along one direction, this crystal's permittivity was 37% too high in a stack and 42% in the bulk.", "warnings": ["Some of these results are doubtful; see the notes after them."], "errors_from_the_lines_bend_and_any_leak_alone": {"permittivity": 1.0, "inverse_capacitance_m2_per_F": 0.07}, "static_permittivity": 48.8, "inverse_interface_capacitance_m2_per_F": 0.8, "added_oxide_thickness_A": 0.3, "notes_on_the_results": {"warnings": ["The gate stack's results may be inaccurate because the permittivity varies by 2.4% near the middle of the film. Use a thicker film of one material.", "So high a permittivity rests on a soft mode, and is very sensitive to the lattice and the temperature."]}}, "with_frozen_ions": {"method": "r²SCAN+rVV10, on 6×5 k-points with 0.15 eV of Gaussian smearing. A charged sheet over the film draws in 3×10¹² electrons per cm², and the values come from a straight line through the potential's change in the film. The ions are frozen.", "program": "Our DFT code (PAW, 500 eV)", "known_error": "The permittivity was 5% too high on average, against 36 measured crystals. This inverse capacitance wasn't compared with measurements. A k-mesh twice as fine moved it by up to 0.3 m²/F on ten electrodes. VASP repeated it within 0.5 on five of the six stacks that had a value in both codes.", "errors_from_the_lines_bend_and_any_leak_alone": {"permittivity": 0.01, "inverse_capacitance_m2_per_F": 0.09}, "electronic_permittivity": 4.51, "inverse_interface_capacitance_m2_per_F": -0.8, "added_oxide_thickness_A": -0.3}, "bulk_crystal": {"method": "The dielectric response of the film's bulk crystal in r²SCAN+rVV10, along the film's normal, at 0 K and in a fixed cell", "program": "our DFT code", "known_error": "Against measurements, the electronic value was 5% too high on average (41 crystals). The static one was a median of 5% off (43), but up to 60% too high where a mode is soft, and over three times too high in rutile.", "pressure_at_this_lattice_GPa": -0.2, "static_permittivity": 50.1, "electronic_permittivity": 4.51}, "structure": {"about": "As relaxed above. The first 40 atoms are the film's.", "cell_in_the_plane_A": [[4.195, 0.0], [0.0, 5.932]], "symbols": "O Ba Zr O O O Ba Zr O O O Ba Zr O O O Ba Zr O O O Ba Zr O O O Ba Zr O O O Ba Zr O O O Ba Zr O O Cu Cu Cu Cu Cu Cu Cu Cu Cu Cu Cu Cu Cu Cu Cu Cu Cu Cu Cu Cu Cu Cu Cu Cu", "positions_A": "2.15 2.03 39.49; 0.05 3.25 38.55; 2.15 0.45 38.41; 0.05 6.01 38.54; 2.15 4.51 37.15; 2.15 1.50 36.75; 0.05 0.24 35.45; 2.15 3.25 35.52; 0.05 3.18 35.51; 2.15 1.81 33.93; 2.15 4.76 34.10; 0.05 3.22 32.54; 2.15 0.27 32.53; 0.05 0.23 32.54; 2.15 4.65 31.10; 2.15 1.68 31.00; 0.05 0.25 29.57; 2.15 3.22 29.57; 0.05 3.21 29.57; 2.15 1.77 28.05; 2.15 4.73 28.13; 0.05 3.22 26.61; 2.15 0.25 26.61; 0.05 0.25 26.61; 2.15 4.65 25.17; 2.15 1.69 25.08; 0.05 0.25 23.64; 2.15 3.23 23.64; 0.05 3.21 23.65; 2.15 1.79 22.10; 2.14 4.77 22.23; 0.05 3.21 20.68; 2.15 0.26 20.68; 0.05 6.17 20.69; 2.16 4.53 19.35; 2.14 1.61 19.07; 0.05 0.27 17.78; 2.15 3.32 17.72; 4.24 3.13 17.80; 2.09 5.03 16.65; 3.23 4.36 6.00; 1.14 4.36 7.22; 3.23 4.36 8.55; 1.14 4.36 9.87; 3.24 4.36 11.17; 1.15 4.35 12.50; 3.27 4.36 13.77; 1.17 4.34 15.03; 0.43 0.40 6.00; 2.53 0.40 7.22; 0.44 0.41 8.55; 2.53 0.41 9.86; 0.43 0.40 11.18; 2.51 0.41 12.49; 0.39 0.42 13.82; 2.47 0.47 15.15; 1.83 2.38 6.00; 3.93 2.38 7.22; 1.84 2.38 8.55; 3.94 2.38 9.85; 1.84 2.38 11.18; 3.94 2.38 12.47; 1.85 2.37 13.85; 3.94 2.38 15.10"}, "run_times": ["structure search with the learned potential PET-MAD and D3 (64 atoms): 139 s on 16 vCPUs (Intel Xeon).", "r²SCAN+rVV10 relaxation of the stack in our DFT code (64 atoms): 490 s on 16 vCPUs (AMD EPYC).", "r²SCAN+rVV10 gating of the stack with frozen ions in our DFT code (64 atoms): 540 s on 16 vCPUs (AMD EPYC).", "r²SCAN+rVV10 gating of the stack with relaxed ions in our DFT code (64 atoms): 1,478 s on 32 vCPUs (AMD EPYC).", "r²SCAN+rVV10 dielectric response of the bulk crystal in our DFT code (5 atoms): 16 s on 16 vCPUs (AMD EPYC)."]}